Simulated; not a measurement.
{"formula": "Sr2CaMoO6", "space_group": "Pmmn", "property": "surface energy and band edges", "of": {"face": "(0 1 0)", "terminations": ["SrO, with SrO at 0.26 Å beneath it as cut", "CaMoO4, with SrO at 1.92 Å beneath it as cut"]}, "method": {"name": "r²SCAN on a slab", "program": "dft"}, "notes": ["The cut breaks 17.3 Sr–O (2.78 to 2.84 Å), 2.9 Ca–O (2.23 Å) and 2.9 Mo–O (1.90 Å) bonds per nm², besides 5.8 Sr–O (3.34 Å) contacts, for the two new faces together.", "The slab's two sides differ, so its energy and stress are their means, and any pair of numbers is in the order of the terminations.", "The slab is bare and stoichiometric. A learned potential (PET-OMat) chose its cut and starting positions, from which r²SCAN relaxed it, with its middle held.", "The remaining notes are on the crystal's structure and ground state.", "A real form can lie above another if it is made at high pressure or temperature. DFT can also misrank two forms, as r²SCAN puts rutile above anatase, and hcp Co above bcc.", "The gap in r²SCAN is typically 20 to 30% too narrow, by our tests."], "caution": "Some of these results are doubtful; see the notes after them.", "values": {"mean_surface_energy_J_per_m2": null, "ionisation_energy_eV": null, "electron_affinity_eV": null}, "structure": {"origin_choice": 2, "cell": {"a": 5.759, "b": 8.22, "c": 6.008}, "sites": [["Sr", "4e", 0.25, 0.0132, 0.2032], ["Ca", "2a", 0.25, 0.25, 0.7278], ["Mo", "2b", 0.25, 0.75, 0.7586], ["O", "4e", 0.25, 0.5188, 0.7787], ["O", "4f", 0.5058, 0.25, 0.4444], ["O", "4f", 0.5202, 0.25, 0.9977]], "relaxed_in": "r²SCAN", "starting_structure": "a calculated one from the Materials Project", "slab": {"atoms": 60, "thickness_A": 24.7, "surface_cell": {"a": 5.76, "b": 6.01, "gamma": 90.0}}}, "ground_state": {"method": "r²SCAN", "program": "dft", "energy_above_hull_meV_per_atom": 63, "magnetic_order": "none"}, "notes_on_the_results": {"notes": ["More than 3.5 Å below the face, neighbouring atoms move 0.9 Å against each other as the slab relaxes, so it may no longer be a piece of this crystal. So its figures are unreliable, and none is given as a value.", "The remaining notes are on the crystal's structure and ground state.", "The crystal's relaxation began in space group Pmm2 with 20 atoms in the primitive cell, and ended within 0.03 Å of the higher symmetry of space group Pmmn.", "The crystal lies 63 meV per atom above another structure of this formula, a measured one (COD 1536764) in space group P2_1/c."], "on_the_method": {"known_error": "None applies, since it gives no value."}}, "run_times": {"this_property": ["The learned potential PET-OMat, first guess at the structure, which DFT may not use (20 atoms): 10 s on 4 vCPUs (AMD EPYC).", "The learned potential PET-OMat, screening and relaxations of candidate slabs, 3 runs (at most 128 atoms): from 91 s (1 face) to 14 min (12 faces) on 16 vCPUs (AMD EPYC), summing to 20 min.", "r²SCAN relaxation in a fixed cell, 9 runs (cell with vacuum): from 24 s (40 atoms, 6 k-points, 7 steps) to 56 s (60 atoms, 9 k-points, 12 steps) on 16 vCPUs (AMD EPYC), summing to 5.4 min.", "r²SCAN single point, 14 runs: from 14 s (40 atoms, 12 k-points, cell with vacuum) to 1.9 min (60 atoms, 63 k-points, cell with vacuum) on 16 vCPUs (AMD EPYC), summing to 9.3 min.", "r²SCAN single point, 7 runs: from 13 s (20 atoms, 48 k-points) to 45 s (40 atoms, 4 k-points, cell with vacuum) on 4 vCPUs (AMD EPYC), summing to 3.3 min.", "r²SCAN single point with band energies, 4 runs (60 atoms, cell with vacuum): from 53 s (12 k-points, bands at 22 k-points) to 67 s (16 k-points, bands at 22 k-points) on 16 vCPUs (AMD EPYC), summing to 3.9 min.", "r²SCAN single point with band energies, 2 runs (20 atoms, bands at 1 k-point): 10 s (24 k-points) and 13 s (32 k-points) on 4 vCPUs (AMD EPYC).", "HSE06 single point with band energies (20 atoms, 32 k-points, bands at 2 k-points): 26 s on 16 vCPUs (AMD EPYC).", "HSE06 single point, 3 runs (40 atoms, cell with vacuum): from 32 s to 41 s (both of those: 4 k-points) on 16 vCPUs (AMD EPYC), summing to 1.9 min.", "Together these used 11 vCPU-hours.", "These runs were for 5 cuts of its faces together."]}}